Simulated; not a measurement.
{"material": "amorphous SiO₂/largely crystalline HfO₂ with an oxide layer of 75% Zr and 25% Gd", "family": "dipole layers between amorphous silica and largely crystalline hafnia", "design": {"dopant": "Gd", "codopant": "Zr", "share": 75}, "added_cations_1e14_per_cm2": {"Gd": 1.81, "Zr": 5.44}, "method": "Learned potentials made this structure. NEP89 quenched the two films, and PET-MAD relaxed them, and then, with every mass set to 25 u, melted the middle of the stack at 5000 K, held it at 3200 K for 4.5 ps, cooled it to 1400 K in 9 ps and then to 100 K, and relaxed it. r²SCAN in VASP at 420 eV (PAW, Γ point, dipole correction) then relaxed it for up to 12 steps, towards 0.12 eV/Å. Atoms tagged 0 stayed where the potentials put them, and those tagged 2 moved as one body. A threshold shift is the vacuum step of a blank, which is the same stack with a layer of HfO₂, less this stack's. The learned potential is poor for open 4f shells, so it melted Y in place of Gd, and only the DFT relaxation tells the two apart. There Gd is trivalent, with its 4f electrons held in the core, so their levels are left out of the gap. Our DFT code has no PAW file of Eu, Gd or Yb with 4f in the core, so VASP calculated these cells. The undoped ones are our DFT code's.", "check_against_measurements": "This method missed its check: for six elements, differences between mean shifts were 0.32 V off, where 0.25 was allowed and predicting no change gives 0.44. That supports a large change's direction, and not its size. The other quantities are unchecked. Measured with Gd alone, in other stacks: about −0.35 V from a cap of unknown dose, though +0.11 V without the gate's silicon overlayer (Caraveo-Frescas et al., Applied Physics Letters, 2012). No measured shift was compared for Zr.", "limits": "There is no silicon channel, gate metal or fixed charge, and the layer was put at the interface by hand. The potentials have no explicit long-range electrostatics. PET-MAD's energies favour large dipoles more than r²SCAN's do, so it probably exaggerates differences between layers. The slab's free faces can set its gap. The melt's height is fixed by an assumed volume for each oxide, which the added thickness mostly repeats.", "note": "This is one small glass. Its step scatters from glass to glass by 0.6 to 1.2 V, depending on the layer, so only the mean of many is a prediction. A state's shares are of its weight inside VASP's PAW spheres, and another division would give other shares.", "zero_of_the_shifts": "The blank only adds HfO₂ to HfO₂, which should shift nothing, yet its vacuum step lies 0.26 ± 0.05 V from that of the stack with no layer, for an unknown cause. So the zero of these shifts is unsure by about that much, and those from the blank were mostly more negative than the measured ones. This layer's mean shift is negative from the blank and positive from the stack with no layer, so the calculation doesn't show which way it moves a threshold.", "threshold_shift_of_all_cells_V": {"mean": -0.094, "standard_error": 0.072, "cells": 128, "mean_from_the_stack_with_no_layer": 0.171}, "r2SCAN": {"vacuum_step_hafnia_less_silica_eV": -1.668, "slab_gap_eV": 3.99, "highest_filled_state_shares": {"O": 0.94, "Si": 0.01, "Hf": 0.01, "Zr": 0.04, "Gd": 0.0}, "lowest_empty_state_shares": {"O": 0.14, "Si": 0.0, "Hf": 0.83, "Zr": 0.03, "Gd": 0.0}, "threshold_shift_V": 0.497, "largest_force_left_eV_per_angstrom": 0.141, "dopants": {"Gd": {"effective_coordination_number": 5.33, "oxygen_bond_angstrom": 2.259, "share_of_its_oxygens_on_Si": 0.27, "share_of_its_oxygens_on_Hf": 0.91}, "Zr": {"effective_coordination_number": 5.04, "oxygen_bond_angstrom": 2.067, "share_of_its_oxygens_on_Si": 0.34, "share_of_its_oxygens_on_Hf": 0.59}}, "Si_O_Si_bridges": 42, "oxygens_on_one_Si": 12, "O_O_bonds": 0}, "structure_from_the_learned_potentials": {"cell_angstrom": [10.5, 10.5, 29.0], "elements": "O O O O O Si Si O O O O O O O Si O O Si O O O Si Si Si Si O O Si O O O Si O Si O O O O O O O Si O O O Si O Si O O Si Si O O Si O Si O O Si Si O O O Si O Si O O Si O Si Hf Hf Hf Hf Hf O O O O Hf O O Hf O Hf Hf Hf O O O O Hf O Hf O O O O O O O O O O O O O O O Hf Hf O Hf O Hf O O O Hf O Hf O O O O Hf O Hf O Hf Hf Hf O O O O O O O O O Hf O O O O O Zr Gd Zr O O Zr Zr O Gd O O Zr O O O O O Zr", "tags": "11101111001111100001111010001011000001101101100001000001001011000110000121212121212221212211122211122221221121121221221211112211111121221221221111111111111111111111111", "positions_angstrom": [[6.954, 0.278, 16.24], [4.822, 8.402, 11.569], [2.022, 4.616, 10.295], [6.349, 4.383, 5.952], [7.008, 8.824, 9.628], [4.33, 6.994, 12.164], [2.163, 5.257, 11.776], [5.52, 3.035, 12.474], [3.03, 7.819, 6.304], [0.044, 4.913, 8.682], [0.63, 2.471, 11.904], [7.508, 4.398, 11.263], [7.97, 9.443, 12.082], [7.761, 6.984, 11.474], [3.923, 9.73, 11.844], [4.617, 9.996, 6.472], [5.6, 1.878, 5.958], [1.66, 4.864, 8.739], [2.139, 3.711, 7.706], [5.363, 5.796, 11.689], [10.377, 0.482, 9.982], [0.627, 6.286, 14.078], [2.612, 9.865, 9.115], [7.954, 4.515, 6.216], [6.812, 5.783, 10.88], [3.749, 8.804, 8.653], [10.024, 2.492, 7.638], [2.183, 3.877, 6.085], [4.251, 2.427, 10.334], [4.959, 3.397, 8.031], [3.132, 9.457, 13.223], [9.093, 10.377, 12.766], [3.728, 3.622, 5.656], [8.817, 10.15, 6.352], [9.662, 0.844, 5.62], [1.021, 2.878, 5.49], [1.15, 9.013, 8.651], [5.023, 0.429, 11.827], [6.485, 6.288, 9.358], [2.187, 6.271, 8.143], [2.84, 6.708, 11.554], [4.459, 1.967, 11.878], [5.723, 0.973, 8.431], [9.509, 8.472, 10.127], [2.756, 9.949, 10.721], [6.803, 7.678, 8.503], [1.872, 5.429, 5.677], [10.202, 9.527, 9.135], [5.679, 7.827, 7.334], [3.137, 1.753, 12.762], [5.149, 3.364, 6.404], [10.038, 2.383, 6.01], [9.385, 9.998, 7.853], [8.171, 4.303, 7.832], [5.798, 0.552, 6.849], [3.096, 0.891, 8.557], [9.48, 3.697, 8.58], [8.848, 3.365, 5.47], [8.803, 1.393, 12.049], [4.233, 8.568, 7.139], [8.047, 8.434, 10.84], [9.351, 2.932, 10.004], [7.244, 10.468, 6.469], [8.555, 5.945, 5.7], [9.135, 7.288, 6.419], [6.95, 4.663, 14.058], [4.432, 1.941, 8.821], [8.223, 7.359, 7.778], [0.26, 7.228, 6.596], [1.817, 6.752, 6.632], [8.934, 8.699, 5.617], [10.07, 1.787, 10.918], [0.81, 1.392, 23.094], [4.734, 4.936, 19.412], [3.405, 3.143, 22.009], [10.28, 8.244, 19.4], [8.653, 6.643, 21.986], [9.322, 1.199, 17.518], [2.288, 4.891, 21.713], [5.963, 3.334, 19.879], [7.533, 4.894, 21.701], [8.44, 1.456, 15.487], [4.776, 3.147, 23.482], [7.218, 10.137, 23.519], [6.07, 1.391, 23.105], [9.098, 10.173, 19.853], [3.406, 6.644, 22.006], [7.549, 3.094, 12.855], [8.651, 10.142, 21.985], [1.962, 3.14, 23.53], [3.511, 6.625, 19.949], [9.043, 3.156, 14.407], [1.03, 9.14, 16.008], [6.07, 4.892, 23.102], [10.02, 3.142, 23.461], [0.814, 4.89, 23.096], [3.723, 0.076, 15.989], [1.737, 3.454, 15.672], [4.865, 5.496, 15.79], [4.815, 1.399, 21.524], [4.815, 8.393, 21.522], [7.219, 6.643, 23.517], [1.96, 6.643, 23.523], [6.28, 8.473, 18.198], [7.534, 8.392, 21.698], [10.062, 1.396, 21.504], [6.62, 1.306, 18.762], [8.939, 3.101, 19.834], [10.063, 8.396, 21.506], [3.465, 8.116, 17.61], [8.887, 4.852, 17.775], [6.072, 8.39, 23.101], [8.224, 4.762, 15.65], [7.218, 3.144, 23.519], [0.814, 8.394, 23.093], [3.464, 3.16, 19.86], [3.403, 10.146, 22.005], [4.774, 10.146, 23.477], [5.954, 6.606, 19.722], [1.959, 10.143, 23.526], [2.356, 9.869, 17.265], [8.778, 6.622, 19.848], [4.777, 1.628, 19.446], [9.077, 8.288, 17.745], [10.021, 6.644, 23.46], [4.774, 6.644, 23.482], [6.892, 1.659, 14.167], [4.646, 8.197, 19.384], [7.651, 6.67, 16.134], [2.423, 3.129, 17.44], [4.326, 6.748, 13.737], [7.416, 3.214, 18.51], [8.651, 3.143, 21.986], [0.029, 1.233, 19.096], [2.287, 1.395, 21.711], [10.062, 4.891, 21.508], [1.741, 1.235, 17.86], [2.289, 8.396, 21.712], [4.813, 4.897, 21.523], [1.008, 9.748, 18.978], [10.018, 10.148, 23.459], [7.534, 1.392, 21.708], [0.74, 6.561, 18.978], [10.209, 4.907, 19.339], [1.03, 1.079, 14.543], [3.978, 10.179, 19.653], [0.108, 10.064, 12.411], [4.346, 2.215, 17.518], [3.041, 4.344, 12.787], [5.194, 1.412, 15.749], [9.276, 8.056, 15.544], [7.391, 6.678, 18.248], [0.788, 5.416, 12.698], [9.826, 5.843, 14.962], [1.679, 2.712, 13.684], [4.873, 4.696, 13.92], [0.81, 3.324, 18.787], [7.691, 10.098, 18.153], [6.331, 4.915, 18.011], [4.399, 2.969, 14.899], [1.334, 9.72, 13.962], [7.404, 2.99, 16.469], [3.24, 4.993, 17.854], [1.896, 6.246, 15.071], [9.003, 10.198, 14.405], [0.246, 7.843, 13.824], [3.337, 6.395, 16.397]]}, "structure_after_r2SCAN": {"cell_angstrom": [10.5, 10.5, 29.0], "elements": "O O O O O Si Si O O O O O O O Si O O Si O O O Si Si Si Si O O Si O O O Si O Si O O O O O O O Si O O O Si O Si O O Si Si O O Si O Si O O Si Si O O O Si O Si O O Si O Si Hf Hf Hf Hf Hf O O O O Hf O O Hf O Hf Hf Hf O O O O Hf O Hf O O O O O O O O O O O O O O O Hf Hf O Hf O Hf O O O Hf O Hf O O O O Hf O Hf O Hf Hf Hf O O O O O O O O O Hf O O O O O Zr Gd Zr O O Zr Zr O Gd O O Zr O O O O O Zr", "tags": "11101111001111100001111010001011000001101101100001000001001011000110000121212121212221212211122211122221221121121221221211112211111121221221221111111111111111111111111", "positions_angstrom": [[6.882, 0.219, 16.061], [4.821, 8.38, 11.639], [2.028, 4.628, 10.284], [6.349, 4.383, 5.952], [7.008, 8.826, 9.628], [4.27, 7.002, 12.235], [2.079, 5.289, 11.751], [5.487, 3.011, 12.376], [3.03, 7.819, 6.304], [0.044, 4.913, 8.682], [0.598, 2.484, 11.963], [7.429, 4.381, 11.191], [7.975, 9.418, 12.09], [7.735, 6.963, 11.453], [3.925, 9.729, 11.844], [4.617, 9.996, 6.472], [5.6, 1.878, 5.958], [1.66, 4.864, 8.739], [2.139, 3.711, 7.706], [5.323, 5.814, 11.756], [10.38, 0.497, 9.967], [0.468, 6.302, 13.98], [2.606, 9.856, 9.115], [7.954, 4.515, 6.216], [6.744, 5.787, 10.876], [3.749, 8.804, 8.653], [10.024, 2.492, 7.638], [2.183, 3.877, 6.085], [4.242, 2.445, 10.271], [4.959, 3.397, 8.031], [3.162, 9.458, 13.248], [9.084, 10.399, 12.706], [3.728, 3.622, 5.656], [8.817, 10.15, 6.352], [9.662, 0.844, 5.62], [1.021, 2.878, 5.49], [1.15, 9.013, 8.651], [5.053, 0.399, 11.729], [6.421, 6.304, 9.36], [2.187, 6.271, 8.143], [2.797, 6.733, 11.59], [4.452, 1.92, 11.781], [5.723, 0.973, 8.431], [9.509, 8.469, 10.128], [2.75, 9.901, 10.722], [6.803, 7.678, 8.503], [1.872, 5.429, 5.677], [10.202, 9.527, 9.135], [5.679, 7.827, 7.334], [3.084, 1.665, 12.551], [5.149, 3.364, 6.404], [10.038, 2.383, 6.01], [9.385, 9.998, 7.853], [8.171, 4.303, 7.832], [5.798, 0.552, 6.849], [3.084, 0.877, 8.542], [9.48, 3.697, 8.58], [8.848, 3.365, 5.47], [8.772, 1.393, 11.993], [4.233, 8.568, 7.139], [8.043, 8.417, 10.833], [9.369, 2.949, 10.011], [7.244, 10.468, 6.469], [8.555, 5.945, 5.7], [9.135, 7.288, 6.419], [6.863, 4.634, 13.933], [4.419, 1.934, 8.785], [8.223, 7.359, 7.778], [0.26, 7.228, 6.596], [1.817, 6.752, 6.632], [8.934, 8.699, 5.617], [10.091, 1.801, 10.919], [0.568, 1.425, 22.917], [4.512, 4.972, 19.246], [3.162, 3.176, 21.832], [10.088, 8.243, 19.25], [8.411, 6.676, 21.808], [9.191, 1.222, 17.394], [2.046, 4.924, 21.536], [5.704, 3.326, 19.734], [7.291, 4.926, 21.524], [8.326, 1.474, 15.411], [4.533, 3.18, 23.305], [6.975, 10.17, 23.342], [5.827, 1.424, 22.928], [8.939, 10.2, 19.708], [3.163, 6.677, 21.829], [7.506, 3.078, 12.762], [8.409, 10.175, 21.808], [1.72, 3.173, 23.353], [3.301, 6.655, 19.793], [8.937, 3.157, 14.372], [1.03, 9.135, 15.937], [5.828, 4.925, 22.925], [9.777, 3.175, 23.284], [0.572, 4.923, 22.919], [3.744, 0.097, 16.076], [1.601, 3.488, 15.622], [4.771, 5.219, 15.694], [4.572, 1.432, 21.346], [4.573, 8.426, 21.345], [6.976, 6.676, 23.34], [1.718, 6.676, 23.345], [6.091, 8.463, 18.044], [7.292, 8.425, 21.521], [9.82, 1.429, 21.327], [6.312, 1.341, 18.496], [8.654, 3.183, 19.702], [9.82, 8.429, 21.329], [3.364, 8.077, 17.435], [8.667, 4.854, 17.622], [5.829, 8.423, 22.924], [8.074, 4.764, 15.536], [6.976, 3.177, 23.342], [0.572, 8.426, 22.916], [3.207, 3.21, 19.686], [3.161, 10.179, 21.828], [4.532, 10.179, 23.3], [5.735, 6.621, 19.562], [1.717, 10.176, 23.349], [2.285, 9.884, 17.237], [8.555, 6.649, 19.699], [4.512, 1.673, 19.263], [8.898, 8.278, 17.604], [9.778, 6.677, 23.283], [4.532, 6.677, 23.305], [6.806, 1.686, 14.071], [4.449, 8.195, 19.215], [7.447, 6.656, 15.991], [2.229, 3.226, 17.405], [4.212, 6.71, 13.82], [7.158, 3.245, 18.373], [8.409, 3.176, 21.809], [-0.104, 1.212, 18.957], [2.044, 1.428, 21.534], [9.82, 4.924, 21.331], [1.664, 1.266, 17.834], [2.047, 8.429, 21.535], [4.57, 4.93, 21.346], [0.824, 9.738, 18.832], [9.776, 10.181, 23.282], [7.291, 1.425, 21.53], [0.511, 6.548, 18.898], [9.961, 4.911, 19.205], [1.116, 1.02, 14.537], [3.746, 10.19, 19.426], [0.107, 10.097, 12.365], [4.157, 2.404, 17.379], [2.939, 4.362, 12.763], [5.122, 1.471, 15.725], [9.044, 8.102, 15.387], [7.198, 6.687, 18.095], [0.666, 5.487, 12.578], [9.639, 5.858, 14.821], [1.791, 2.648, 13.699], [4.792, 4.58, 13.818], [0.556, 3.33, 18.672], [7.478, 10.11, 18.047], [6.124, 4.931, 17.898], [4.122, 2.801, 14.651], [1.32, 9.677, 13.918], [7.173, 2.975, 16.343], [3.08, 5.099, 17.666], [1.73, 6.223, 14.976], [8.984, 10.287, 14.342], [0.12, 7.87, 13.75], [3.326, 6.424, 16.093]]}, "run_times": ["melt and quench of 2 cells with the learned potential PET-MAD, 64 runs (167 atoms): 2,199 to 8,080 s each on 4 vCPUs (AMD EPYC, Intel Xeon).", "r²SCAN relaxation in VASP, 128 runs (167 atoms): 835 to 5,429 s each on 16 vCPUs (AMD EPYC, Intel Xeon).", "HSE06 single point in VASP, 4 runs (167 atoms): 1,705 to 3,071 s each on 16 vCPUs (AMD EPYC, Intel Xeon)."]}